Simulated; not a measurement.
{"formula": "CaFeZnP", "space_group": "P4/nmm", "property": "magnetic ordering temperature, exchange couplings and magnons", "method": {"name": "r²SCAN linear response, with a classical Monte Carlo", "program": "The DFT code and UppASD 6.0.2"}, "notes": ["The spins are turned slightly, with all the electrons free to relax, and the energy is mapped on E = −Σ J e·e over pairs of unit vectors, so a positive J favours parallel spins.", "The Curie–Weiss temperature is much rougher than an ordering temperature, and can have the wrong sign where couplings compete.", "A coupling's neighbours are the number of such pairs that an atom of its first site has, on average.", "The remaining notes are on the crystal's structure and ground state.", "r²SCAN puts the magnetic metals Cr, Fe and Co too low in energy beside many of their compounds, so one that has been made can seem unstable, most of all where that element is among its competing phases.", "In square sheets of Fe in tetrahedra, r²SCAN gives moments that are too large, and often a gap. Real crystals with such sheets are mostly metals, with smaller moments or, as in FeSe and LiFeAs, no magnetic order.", "r²SCAN can give a metal moments that are too large, or that the real one lacks, and can choose the wrong order."], "caution": "Some of these results are doubtful; see the notes after them.", "values": {"neel_temperature_K": 403, "mean_field_temperature_K": 650, "curie_weiss_temperature_K": -665, "model_keeps_the_order": true, "magnon_bandwidth_meV": 404, "fastest_magnon_speed_km_per_s": 93, "slowest_magnon_speed_km_per_s": 39, "mean_spins_with_what_they_induce_μB": {"Fe": 2.24}, "chief_couplings": [{"pair": "Fe–Fe", "distance_Å": 2.63, "neighbours": 2, "spins": "opposed", "J_meV": -62.8}, {"pair": "Fe–Fe", "distance_Å": 2.63, "neighbours": 2, "spins": "parallel", "J_meV": 45.4}, {"pair": "Fe–Fe", "distance_Å": 3.73, "neighbours": 4, "spins": "opposed", "J_meV": -36.9}, {"pair": "Fe–Fe", "distance_Å": 5.27, "neighbours": 2, "spins": "parallel", "J_meV": 5.7}, {"pair": "Fe–Fe", "distance_Å": 5.27, "neighbours": 2, "spins": "parallel", "J_meV": -2.7}, {"pair": "Fe–Fe", "distance_Å": 5.89, "neighbours": 4, "spins": "parallel", "J_meV": -4.7}, {"pair": "Fe–Fe", "distance_Å": 5.89, "neighbours": 4, "spins": "opposed", "J_meV": 4.6}, {"pair": "Fe–Fe", "distance_Å": 7.45, "neighbours": 4, "spins": "parallel", "J_meV": 2.1}, {"pair": "Fe–Fe", "distance_Å": 10.86, "neighbours": 4, "spins": "opposed", "J_meV": -0.9}, {"pair": "Fe–Fe", "distance_Å": 10.86, "neighbours": 2, "spins": "parallel", "J_meV": 0.5}, {"pair": "Fe–Fe", "distance_Å": 10.86, "neighbours": 4, "spins": "parallel", "J_meV": 0.0}]}, "structure": {"origin_choice": 2, "cell": {"a": 3.725, "c": 10.863}, "sites": [["Ca", "2c", 0.25, 0.25, 0.2467], ["Fe", "2a", 0.75, 0.25, 0], ["Zn", "2b", 0.75, 0.25, 0.5], ["P", "2c", 0.25, 0.25, 0.8778]], "relaxed_in": "r²SCAN", "starting_structure": "a calculated one from the Alexandria database"}, "ground_state": {"method": "r²SCAN", "program": "dft", "energy_above_hull_meV_per_atom": 192, "magnetic_order": "antiferromagnetic"}, "notes_on_the_results": {"notes": ["In this calculation it is a metal.", "All of one atom's couplings add up to: Fe +348 meV. In such a sum each counts as positive where it favours this order. The model fades them out between 12 and 24 Å, and each sum is of the faded ones, though the chief couplings are given whole. Pairs that the crystal's symmetry relates have different couplings in this order, which no Heisenberg model on a rigid lattice would give. One cause may be that the order strains the cell, so that the pairs' lengths differ from those listed by up to 0.11 Å. The couplings are therefore averaged for all but the magnons, and then add up to: Fe +168 meV. In the model, parallel spins lie 170 meV per spin above this order, with the structure held.", "In the model this order is stable against every small turn, so no spiral, canting or other order lies lower.", "The magnons are from linear spin-wave theory without anisotropy. The higher magnons would be broadened by the electrons' spin flips.", "The response is on a k-mesh of 490 points, with a smearing of 0.1 eV.", "A metal's distant couplings converge slowly. In our test on 142 metals of up to 16 atoms, by the force theorem, a k-mesh 1.5 times as fine, with the couplings faded out by 36 Å, changed the mean-field temperature by a median 1%. It changed those stiffnesses and magnon speeds that we would give as values by a median 3%, and one in ten by over 14%, and it reversed the order's stability against small turns in 9 of the metals.", "The remaining notes are on the crystal's structure and ground state.", "In its magnetic order, a distortion strains the crystal by up to 1.2%, which is averaged out in the structure that is given."]}, "run_times": {"this_property": ["r²SCAN single point (16 atoms, 48 k-points, spin-polarised, light settings): 15 s on 4 vCPUs (AMD EPYC).", "r²SCAN single point with exchange couplings (16 atoms, 490 k-points, spin-polarised): 5.2 min on 16 vCPUs (Intel Xeon).", "UppASD, classical Heisenberg Monte Carlo temperature scan with the model's ground state and spin waves (4 spins and 1,528 couplings per cell, supercells of some thousands of spins): 6.6 min on 2 vCPUs (AMD EPYC).", "Together these used 98 vCPU-minutes."]}}